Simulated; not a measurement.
{"formula": "Sc4Pd3Ga16", "space_group": "P4/mmm", "property": "electric field gradients and quadrupole couplings", "method": {"name": "r²SCAN", "program": "our DFT code", "known_error": "In our tests on 74 crystals, 83 quadrupole couplings of various elements lay typically 10% from the measured ones, and within 25% four times in five, though small ones can be far off."}, "notes": ["The gradients are for atoms at rest. Vzz is the tensor's principal value of largest size. A coupling is the size of eQVzz/h, for the isotope's tabulated quadrupole moment Q (Stone, IAEA, INDC(NDS)-0833, 2021). A site's number counts its element's sites in the structure's order."], "caution": "Some of these results are doubtful; see the notes after them.", "values": {"sites": {"Sc": {"Vzz_1e21_V_per_m2": 1.54, "asymmetry": 0.31, "isotope": "45Sc", "quadrupole_coupling_size_MHz": 8.17, "highest_NQR_line_MHz": 1.73}, "Pd1": {"Vzz_1e21_V_per_m2": -1.37, "asymmetry": 0.0, "isotope": "105Pd", "quadrupole_coupling_size_MHz": 21.9, "highest_NQR_line_MHz": 6.58}, "Pd2": {"Vzz_1e21_V_per_m2": 0.89, "asymmetry": 0.75, "isotope": "105Pd", "quadrupole_coupling_size_MHz": 14.2, "highest_NQR_line_MHz": 3.92}, "Ga1": {"Vzz_1e21_V_per_m2": -1.33, "asymmetry": 0.0, "Vzz_axis": "along c (towards a neighbouring Pd)", "isotope": "69Ga", "quadrupole_coupling_size_MHz": 5.48, "highest_NQR_line_MHz": 2.74}, "Ga2": {"Vzz_1e21_V_per_m2": 3.68, "asymmetry": 0.0, "Vzz_axis": "along c", "isotope": "69Ga", "quadrupole_coupling_size_MHz": 15.2, "highest_NQR_line_MHz": 7.62}, "Ga3": {"Vzz_1e21_V_per_m2": 2.77, "asymmetry": 0.79, "Vzz_axis": "along c", "isotope": "69Ga", "quadrupole_coupling_size_MHz": 11.4, "highest_NQR_line_MHz": 6.29}, "Ga4": {"Vzz_1e21_V_per_m2": 8.86, "asymmetry": 0.28, "Vzz_axis": "at 84° to its shortest bond (to Pd)", "isotope": "69Ga", "quadrupole_coupling_size_MHz": 36.6, "highest_NQR_line_MHz": 18.5}}}, "structure": {"cell": {"a": 6.037, "c": 10.764}, "sites": [["Sc", "4i", 0, 0.5, 0.1888], ["Pd", "1a", 0, 0, 0], ["Pd", "2e", 0, 0.5, 0.5], ["Ga", "2g", 0, 0, 0.2303], ["Ga", "2h", 0.5, 0.5, 0.1976], ["Ga", "4j", 0.2887, 0.2887, 0], ["Ga", "8r", 0.2564, 0.2564, 0.3706]], "relaxed_in": "r²SCAN", "starting_structure": "a calculated one from the Alexandria database"}, "ground_state": {"method": "r²SCAN", "program": "our DFT code", "energy_above_hull_meV_per_atom": 0, "magnetic_order": "none"}, "notes_on_the_results": {"notes": ["At Ga3, a coarser mesh of k-points changes the gradient by 6%.", "By Löwdin's projections, Ga2's p orbital along the axis of Vzz holds 0.65 electrons, and the two across it 0.78 each on average; Ga3's p orbital along the axis of Vzz holds 0.73 electrons, and the two across it 0.76 each on average; Ga4's p orbital along the axis of Vzz holds 0.57 electrons, and the two across it 0.78 each on average. These counts move charge from anions to cations, so they compare only between sites with like neighbours, and to about 0.03 electron. In our tests such counts followed large changes of a gradient, but not always those of about 10%.", "The gradient at Pd1 and Pd2 is what is left of large parts that cancel. In our repeats of gradients over 0.3 × 10²¹ V/m² that passed our other checks, our DFT code's and VASP's sizes differed by over a quarter at 3 of 36 sites of Pd and 12 of 55 of Pt.", "At Sc, Pd1 and Pd2, a coarser mesh of k-points may change the gradient by up to a quarter, or by 0.04 × 10²¹ V/m² where it is small."]}, "run_times": {"this_property": ["Our DFT code, r²SCAN single point with electric field gradients, 2 runs (23 atoms): 20 s (486 k-points) and 25 s (216 k-points) on 16 vCPUs.", "Our DFT code, r²SCAN single point (23 atoms, 216 k-points): 51 s on 16 vCPUs (Intel Xeon).", "Together these used 26 vCPU-minutes."]}}